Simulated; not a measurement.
{"material": "amorphous SiO₂/largely crystalline HfO₂ with an oxide layer of 50% Ce and 50% Zr", "family": "dipole layers between amorphous silica and largely crystalline hafnia", "design": {"dopant": "Ce", "codopant": "Zr", "share": 50}, "added_cations_1e14_per_cm2": {"Ce": 3.63, "Zr": 3.63}, "method": "Learned potentials made this structure. NEP89 quenched the two films, and PET-MAD relaxed them, and then, with every mass set to 25 u, melted the middle of the stack at 5000 K, held it at 3200 K for 4.5 ps, cooled it to 1400 K in 9 ps and then to 100 K, and relaxed it. r²SCAN at 500 eV (PAW, Γ point, dipole correction) then relaxed it for up to 12 steps, towards 0.12 eV/Å. Atoms tagged 0 stayed where the potentials put them, and those tagged 2 moved as one body. The undoped stacks' and crystalline oxides' values were calculated beforehand in the DFT code, with the same PAW files. A threshold shift is the vacuum step of a blank, which is the same stack with a layer of HfO₂, less this stack's.", "check_against_measurements": "This method missed its check: for six elements, differences between mean shifts were 0.32 V off, where 0.25 was allowed and predicting no change gives 0.44. That supports a large change's direction, and not its size. The other quantities are unchecked. No measured shift was compared for Ce. No measured shift was compared for Zr.", "limits": "There is no silicon channel, gate metal or fixed charge, and the layer was put at the interface by hand. The potentials have no explicit long-range electrostatics. PET-MAD's energies favour large dipoles more than r²SCAN's do, so it probably exaggerates differences between layers. The slab's free faces can set its gap. The melt's height is fixed by an assumed volume for each oxide, which the added thickness mostly repeats.", "note": "This is one small glass. Its step scatters from glass to glass by 0.6 to 1.2 V, depending on the layer, so only the mean of many is a prediction. A state's shares are as the DFT code divides it among the atoms, and another division would give other shares.", "zero_of_the_shifts": "The blank only adds HfO₂ to HfO₂, which should shift nothing, yet its vacuum step lies 0.26 ± 0.05 V from that of the stack with no layer, for an unknown cause. So the zero of these shifts is unsure by about that much, and those from the blank were mostly more negative than the measured ones.", "threshold_shift_of_all_cells_V": {"mean": -0.404, "standard_error": 0.06, "cells": 124, "mean_from_the_stack_with_no_layer": -0.144}, "r2SCAN": {"vacuum_step_hafnia_less_silica_eV": -1.207, "slab_gap_eV": 1.79, "highest_filled_state_shares": {"Si": 0.0, "O": 0.94, "Hf": 0.05, "Zr": 0.0, "Ce": 0.01}, "lowest_empty_state_shares": {"Si": 0.0, "O": 0.04, "Hf": 0.0, "Zr": 0.0, "Ce": 0.95}, "threshold_shift_V": -0.211, "largest_force_left_eV_per_angstrom": 0.117, "dopants": {"Ce": {"effective_coordination_number": 5.65, "oxygen_bond_angstrom": 2.243, "share_of_its_oxygens_on_Si": 0.27, "share_of_its_oxygens_on_Hf": 0.64}, "Zr": {"effective_coordination_number": 5.56, "oxygen_bond_angstrom": 2.088, "share_of_its_oxygens_on_Si": 0.3, "share_of_its_oxygens_on_Hf": 0.61}}, "Si_O_Si_bridges": 41, "oxygens_on_one_Si": 14, "O_O_bonds": 0}, "structure_from_the_learned_potentials": {"cell_angstrom": [10.5, 10.5, 29.0], "elements": "Si O O Si Si Si Si O O Si Si O Si O O O O O O Si O O Si O O O O Si O Si O Si O O O O O O Si O O O Si O Si O Si Si O Si O Si Si O O Si O O O O O O O Si O Si O O O O O O O O O Hf Hf Hf O O O Hf O Hf O Hf O Hf Hf Hf O O O Hf O O Hf Hf O O Hf Hf O O O Hf O O Hf O O Hf O O O O O Hf Hf O O Hf O O Hf O O Hf Hf O O O O O O O O O O O Hf O O O Zr O O O O O O O Zr Ce O Zr O Ce O O Zr Ce Ce O O O O O", "tags": "000110000011010101110110011001011111011101001111100011011110010010101010121212222212222122112112112121211122111211212122112212222111211211211122111111111111111111111111", "positions_angstrom": [[0.76, 0.581, 5.696], [4.452, 4.374, 7.861], [8.65, 3.185, 6.585], [2.079, 7.014, 13.849], [9.936, 4.482, 10.375], [4.683, 7.5, 6.395], [5.706, 1.906, 5.788], [0.191, 9.733, 6.402], [2.17, 0.05, 5.043], [8.631, 1.666, 5.995], [5.998, 8.561, 9.701], [4.519, 7.921, 10.145], [9.533, 9.768, 7.545], [0.576, 7.09, 14.394], [4.379, 6.017, 5.782], [0.35, 3.254, 10.947], [1.183, 1.844, 6.621], [4.475, 10.46, 14.195], [8.573, 4.522, 11.247], [8.389, 0.686, 16.188], [5.341, 3.475, 5.523], [5.729, 9.906, 8.817], [8.199, 5.29, 12.647], [3.704, 10.429, 7.298], [3.813, 7.754, 7.751], [2.629, 10.274, 17.965], [0.209, 5.922, 10.495], [9.352, 4.511, 7.188], [2.787, 3.875, 5.885], [0.953, 1.969, 11.765], [4.206, 8.718, 5.404], [9.898, 6.062, 14.866], [10.331, 9.835, 8.92], [9.487, 5.073, 13.636], [9.51, 9.924, 13.636], [8.689, 10.263, 10.974], [7.197, 1.58, 5.245], [1.467, 10.333, 14.557], [3.318, 4.25, 9.012], [6.496, 8.907, 11.195], [8.646, 0.603, 7.238], [3.94, 3.659, 10.358], [1.56, 3.396, 6.832], [2.054, 3.38, 8.377], [3.304, 7.338, 9.225], [4.627, 6.305, 12.439], [0.986, 7.255, 10.949], [3.957, 2.159, 10.995], [1.924, 7.958, 9.801], [7.62, 7.162, 7.544], [9.89, 1.242, 5.002], [4.726, 0.668, 8.328], [0.045, 0.492, 14.247], [0.745, 0.588, 10.94], [8.622, 8.436, 7.541], [10.179, 9.988, 10.502], [6.929, 7.349, 9.046], [3.989, 1.232, 9.629], [2.571, 2.062, 11.837], [9.582, 4.357, 8.784], [0.354, 4.46, 6.553], [10.424, 8.483, 11.241], [4.675, 0.869, 5.068], [4.265, 4.461, 6.237], [9.989, 0.935, 15.774], [3.661, 10.243, 5.673], [2.942, 5.776, 9.339], [8.454, 5.859, 6.959], [1.915, 6.894, 12.222], [5.608, 1.663, 7.405], [2.629, 1.608, 16.164], [6.298, 7.531, 6.657], [2.174, 5.031, 20.122], [6.545, 1.635, 23.995], [10.068, 8.709, 20.432], [5.107, 1.634, 22.47], [3.968, 3.122, 16.472], [10.363, 5.129, 22.465], [6.219, 10.383, 22.183], [8.99, 5.128, 23.934], [3.694, 6.889, 21.99], [10.357, 1.633, 22.467], [10.414, 5.231, 16.139], [5.105, 8.635, 22.475], [3.692, 10.387, 21.987], [7.692, 10.382, 23.568], [8.952, 3.374, 21.982], [3.295, 6.71, 19.954], [7.695, 6.881, 23.568], [7.696, 3.378, 23.566], [8.624, 7.02, 15.106], [7.026, 6.456, 19.657], [3.734, 8.639, 23.947], [7.062, 8.03, 15.592], [9.725, 5.153, 20.169], [8.945, 6.884, 21.983], [5.981, 8.454, 18.568], [9.019, 10.456, 19.795], [1.293, 8.634, 23.995], [7.669, 1.454, 14.949], [2.442, 6.884, 23.572], [6.24, 1.785, 18.556], [6.228, 3.382, 22.174], [10.18, 1.607, 20.329], [2.382, 3.544, 17.895], [3.402, 3.383, 19.882], [0.979, 3.381, 22.175], [6.551, 5.13, 23.995], [3.673, 10.412, 19.805], [5.455, 1.817, 16.526], [10.146, 7.163, 18.291], [2.444, 3.381, 23.569], [4.853, 1.691, 20.327], [5.365, 10.423, 18.61], [0.972, 6.883, 22.182], [7.782, 8.918, 19.31], [0.97, 10.384, 22.181], [8.875, 7.105, 19.871], [2.44, 10.385, 23.571], [8.986, 8.633, 23.938], [7.608, 1.499, 20.094], [5.026, 5.203, 14.01], [3.735, 1.634, 23.944], [3.701, 3.38, 21.986], [5.995, 5.275, 18.422], [6.22, 6.884, 22.184], [1.299, 5.131, 23.995], [10.356, 8.634, 22.467], [5.112, 5.131, 22.471], [4.833, 3.374, 18.403], [4.426, 3.309, 14.468], [4.874, 8.588, 20.323], [8.942, 10.384, 21.981], [4.937, 8.731, 16.618], [2.27, 6.581, 18.015], [6.546, 8.633, 23.998], [2.354, 8.561, 19.871], [8.07, 6.873, 12.322], [1.293, 1.637, 23.996], [7.314, 3.751, 18.667], [3.833, 7.028, 16.403], [10.174, 3.188, 18.265], [3.739, 5.132, 23.94], [8.986, 1.628, 23.94], [8.312, 8.866, 12.406], [6.849, 4.682, 13.353], [4.792, 5.116, 20.268], [0.276, 1.775, 13.233], [2.936, 5.889, 14.698], [7.89, 9.653, 16.315], [8.102, 1.228, 17.697], [2.393, 1.6, 19.784], [1.216, 8.568, 18.203], [0.663, 5.127, 18.123], [6.796, 9.082, 13.757], [8.883, 3.185, 19.847], [5.208, 1.851, 11.938], [4.907, 8.318, 12.794], [2.218, 8.364, 16.417], [10.439, 10.196, 18.298], [3.083, 10.111, 15.64], [1.138, 1.548, 17.895], [5.808, 1.572, 14.034], [4.586, 6.884, 18.401], [6.802, 6.926, 17.261], [4.79, 5.095, 16.459], [3.067, 8.307, 14.054], [5.412, 7.022, 14.787]]}, "structure_after_r2SCAN": {"cell_angstrom": [10.5, 10.5, 29.0], "elements": "Si O O Si Si Si Si O O Si Si O Si O O O O O O Si O O Si O O O O Si O Si O Si O O O O O O Si O O O Si O Si O Si Si O Si O Si Si O O Si O O O O O O O Si O Si O O O O O O O O O Hf Hf Hf O O O Hf O Hf O Hf O Hf Hf Hf O O O Hf O O Hf Hf O O Hf Hf O O O Hf O O Hf O O Hf O O O O O Hf Hf O O Hf O O Hf O O Hf Hf O O O O O O O O O O O Hf O O O Zr O O O O O O O Zr Ce O Zr O Ce O O Zr Ce Ce O O O O O", "tags": "000110000011010101110110011001011111011101001111100011011110010010101010121212222212222122112112112121211122111211212122112212222111211211211122111111111111111111111111", "positions_angstrom": [[0.76, 0.581, 5.696], [4.452, 4.374, 7.861], [8.65, 3.185, 6.585], [2.035, 7.213, 13.763], [9.917, 4.579, 10.363], [4.683, 7.5, 6.395], [5.706, 1.906, 5.788], [0.191, 9.733, 6.402], [2.17, 0.05, 5.043], [8.631, 1.666, 5.995], [5.985, 8.569, 9.686], [4.494, 7.972, 10.13], [9.533, 9.768, 7.545], [0.514, 7.285, 14.262], [4.379, 6.017, 5.782], [0.392, 3.411, 10.943], [1.183, 1.844, 6.621], [4.477, 10.69, 14.202], [8.556, 4.602, 11.246], [8.345, 0.894, 16.166], [5.341, 3.475, 5.523], [5.734, 9.916, 8.805], [8.19, 5.422, 12.618], [3.704, 10.429, 7.298], [3.813, 7.754, 7.751], [2.537, 10.562, 17.894], [0.134, 6.049, 10.446], [9.352, 4.511, 7.188], [2.787, 3.875, 5.885], [0.935, 2.095, 11.737], [4.206, 8.718, 5.404], [9.882, 6.24, 14.799], [10.343, 9.876, 8.905], [9.455, 5.186, 13.631], [9.492, 10.083, 13.601], [8.661, 10.354, 10.911], [7.197, 1.58, 5.245], [1.454, 10.588, 14.506], [3.307, 4.273, 9.0], [6.494, 8.949, 11.168], [8.646, 0.603, 7.238], [3.933, 3.682, 10.345], [1.56, 3.396, 6.832], [2.054, 3.38, 8.377], [3.288, 7.362, 9.218], [4.62, 6.574, 12.434], [0.952, 7.359, 10.893], [3.934, 2.184, 10.966], [1.897, 8.01, 9.727], [7.62, 7.162, 7.544], [9.89, 1.242, 5.002], [4.726, 0.668, 8.328], [0.004, 0.673, 14.206], [0.689, 0.732, 10.897], [8.622, 8.436, 7.541], [10.164, 10.094, 10.471], [6.917, 7.355, 9.044], [3.966, 1.229, 9.622], [2.558, 2.101, 11.825], [9.582, 4.357, 8.784], [0.354, 4.46, 6.553], [10.44, 8.615, 11.231], [4.675, 0.869, 5.068], [4.265, 4.461, 6.237], [9.939, 1.13, 15.727], [3.661, 10.243, 5.673], [2.926, 5.799, 9.338], [8.454, 5.859, 6.959], [1.9, 6.989, 12.148], [5.608, 1.663, 7.405], [2.581, 1.889, 16.107], [6.298, 7.531, 6.657], [2.099, 5.344, 20.062], [6.444, 1.953, 23.919], [9.986, 9.027, 20.344], [5.006, 1.952, 22.393], [3.89, 3.416, 16.403], [10.261, 5.447, 22.389], [6.118, 10.7, 22.106], [8.889, 5.446, 23.857], [3.592, 7.207, 21.914], [10.256, 1.951, 22.39], [10.447, 5.455, 16.073], [5.003, 8.953, 22.399], [3.59, 10.705, 21.911], [7.591, 10.7, 23.491], [8.85, 3.691, 21.906], [3.225, 7.027, 19.883], [7.594, 7.199, 23.491], [7.594, 3.696, 23.489], [8.595, 7.18, 15.059], [6.952, 6.739, 19.592], [3.633, 8.957, 23.871], [7.064, 8.239, 15.53], [9.652, 5.464, 20.097], [8.844, 7.201, 21.906], [5.894, 8.767, 18.492], [8.916, 10.765, 19.713], [1.192, 8.952, 23.918], [7.618, 1.661, 14.937], [2.341, 7.201, 23.496], [6.158, 2.091, 18.505], [6.127, 3.7, 22.098], [10.087, 1.914, 20.239], [2.295, 3.845, 17.826], [3.317, 3.69, 19.81], [0.878, 3.699, 22.098], [6.45, 5.447, 23.919], [3.574, 10.715, 19.729], [5.394, 2.128, 16.45], [10.062, 7.46, 18.216], [2.343, 3.699, 23.492], [4.766, 2.011, 20.252], [5.271, 10.734, 18.544], [0.87, 7.201, 22.105], [7.688, 9.216, 19.25], [0.868, 10.702, 22.105], [8.788, 7.418, 19.8], [2.339, 10.702, 23.495], [8.885, 8.951, 23.861], [7.512, 1.82, 20.036], [4.998, 5.487, 14.001], [3.634, 1.952, 23.867], [3.599, 3.698, 21.91], [5.926, 5.568, 18.357], [6.119, 7.202, 22.108], [1.197, 5.449, 23.918], [10.255, 8.952, 22.391], [5.01, 5.449, 22.394], [4.749, 3.672, 18.33], [4.366, 3.582, 14.392], [4.787, 8.887, 20.239], [8.84, 10.702, 21.904], [4.82, 9.037, 16.561], [2.189, 6.916, 17.992], [6.445, 8.95, 23.921], [2.272, 8.881, 19.813], [8.141, 6.999, 12.268], [1.192, 1.955, 23.92], [7.238, 4.034, 18.574], [3.751, 7.325, 16.351], [10.086, 3.492, 18.195], [3.638, 5.45, 23.863], [8.884, 1.946, 23.864], [8.308, 8.995, 12.367], [6.81, 4.884, 13.331], [4.709, 5.42, 20.189], [0.208, 1.954, 13.184], [2.894, 6.133, 14.659], [7.855, 9.86, 16.294], [8.043, 1.451, 17.668], [2.308, 1.903, 19.697], [1.13, 8.867, 18.143], [0.602, 5.43, 18.101], [6.787, 9.256, 13.696], [8.795, 3.496, 19.776], [5.196, 1.864, 11.892], [4.85, 8.617, 12.774], [2.134, 8.643, 16.344], [10.361, 10.505, 18.23], [3.05, 10.394, 15.627], [1.038, 1.854, 17.826], [5.769, 1.859, 14.009], [4.519, 7.176, 18.321], [6.729, 7.214, 17.203], [4.737, 5.379, 16.382], [2.979, 8.536, 13.96], [5.352, 7.318, 14.762]]}, "run_times": ["melt and quench of 2 cells with the learned potential PET-MAD, 64 runs (168 atoms): 3,961 to 6,236 s each on 4 vCPUs (AMD EPYC, Intel Xeon).", "r²SCAN relaxation, 126 runs (168 atoms): 419 to 7,261 s each on 16 vCPUs (AMD EPYC, Intel Xeon).", "HSE06 single point, 4 runs (168 atoms): 572 to 2,660 s each on 16 vCPUs (AMD EPYC, Intel Xeon).", "r²SCAN relaxation, with no result as it passed its time limit: 21,604 s on 16 vCPUs (AMD EPYC)."]}